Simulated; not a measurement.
{"formula": "Sr2LaFe3O9", "space_group": "P-3m1", "property": "magnetic ordering temperature, exchange couplings and magnons", "method": {"name": "r²SCAN linear response, with a classical Monte Carlo", "program": "The DFT code and UppASD 6.0.2"}, "notes": ["These values belong to the calculated collinear order, which may well not be the real one, and another order would have others.", "The spins are turned slightly, with all the electrons free to relax, and the energy is mapped on E = −Σ J e·e over pairs of unit vectors, so a positive J favours parallel spins.", "The response leaves out the U with which the crystal was relaxed.", "The model leaves out anisotropy, which can hold a collinear order against a small gain.", "The Curie–Weiss temperature is much rougher than an ordering temperature, and can have the wrong sign where couplings compete.", "A coupling's neighbours are the number of such pairs that an atom of its first site has, on average.", "With the same couplings, quantum spins S would have mean-field and Curie–Weiss temperatures (S + 1)/S times as large as these classical ones.", "An element's sites are numbered as they come in the structure.", "The remaining notes are on the crystal's structure and ground state.", "In our tests on oxides, the gap in r²SCAN with a U missed measured ones by 0.5 eV on average, and was about as often too wide as too narrow.", "r²SCAN+U can choose the wrong magnetic order, or give one to a crystal that really has none."], "caution": "Some of these results are doubtful; see the notes after them.", "structure": {"cell": {"a": 5.478, "c": 6.712}, "sites": [["Sr", "2d", "1/3", "2/3", 0.3353], ["La", "1a", 0, 0, 0], ["Fe", "1b", 0, 0, 0.5], ["Fe", "2d", "1/3", "2/3", 0.8296], ["O", "3e", 0.5, 0, 0], ["O", "6i", 0.1655, 0.8345, 0.675]], "relaxed_in": "r²SCAN+U (U = 2.5 eV on Fe)", "starting_structure": "a calculated one from the Materials Project"}, "values": {"neel_temperature_K": null, "mean_field_temperature_K": null, "curie_weiss_temperature_K": -172, "model_keeps_the_order": false, "magnon_bandwidth_meV": null, "mean_spins_with_what_they_induce_μB": {"Fe1": 4.43, "Fe2": 4.03}, "chief_couplings": [{"pair": "Fe1–Fe2", "distance_Å": 3.86, "neighbours": 3, "spins": "opposed", "J_meV": -33.8}, {"pair": "Fe1–Fe2", "distance_Å": 3.86, "neighbours": 3, "spins": "parallel", "J_meV": 22.7}, {"pair": "Fe1–Fe2", "distance_Å": 7.76, "neighbours": 3, "spins": "parallel", "J_meV": -11.6}, {"pair": "Fe1–Fe2", "distance_Å": 7.76, "neighbours": 3, "spins": "opposed", "J_meV": -7.1}, {"pair": "Fe2–Fe2", "distance_Å": 3.9, "neighbours": 3, "spins": "parallel", "J_meV": 28.0}, {"pair": "Fe2–Fe2", "distance_Å": 5.44, "neighbours": 3, "spins": "opposed", "J_meV": -3.7}, {"pair": "Fe2–Fe2", "distance_Å": 5.48, "neighbours": 3, "spins": "parallel", "J_meV": -2.9}, {"pair": "Fe2–Fe2", "distance_Å": 5.48, "neighbours": 3, "spins": "parallel", "J_meV": -2.1}, {"pair": "Fe2–Fe2", "distance_Å": 7.72, "neighbours": 3, "spins": "opposed", "J_meV": -7.0}, {"pair": "Fe1–Fe1", "distance_Å": 5.48, "neighbours": 6, "spins": "parallel", "J_meV": -3.2}]}, "ground_state": {"method": "r²SCAN+U", "program": "dft", "energy_above_hull_meV_per_atom": 2, "magnetic_order": "antiferromagnetic", "kind_of_order_is_decided_in_this_method": false}, "notes_on_the_results": {"notes": ["In this calculation it is an insulator, with a gap of 0.29 eV. That is judged on a k-mesh, between whose points so narrow a gap may close. The moments on O1 (0.13 μB) and O2 (0.16 μB) count as induced, and not as spins. Induced moments are by Hirshfeld's partitioning.", "All of one atom's couplings add up to: Fe1 +141, Fe2 +183 meV. In such a sum each counts as positive where it favours this order. The model fades them out between 7 and 14 Å, and each sum is of the faded ones, though the chief couplings are given whole. Pairs that the crystal's symmetry relates have different couplings in this order, which no Heisenberg model on a rigid lattice would give. One cause may be that the order strains the cell, so that the pairs' lengths differ from those listed by up to 0.03 Å. The couplings are therefore averaged for all but the magnons, and then add up to: Fe1 −24.3, Fe2 +101 meV. In the model, parallel spins lie 50 meV per spin above this order, with the structure held.", "Cooled in UppASD, the model ends in a spiral or canted state, 15 meV per spin below this order. That gain is 33.6% of the cooled state's energy. In that state the Fe1–Fe2 pairs at 3.86 Å that are parallel in this order have a mean cosine of −0.57, and the Fe1–Fe2 pairs at 7.76 Å that are parallel in this order have a mean cosine of −0.84.", "In a classical Monte Carlo (UppASD) the cooled state orders at 214 K, against 389 K in mean field. Since that state isn't the collinear order that was calculated, neither of its temperatures is given as a value. Couplings from small turns may not hold so far from the calculated order, so they suggest only that turning some spins would lower it.", "The response is on a k-mesh of 72 points, with a smearing of 0.05 eV.", "For Cr, Mn, Fe and Ni, r²SCAN's couplings are usually too strong (judging by Alaei et al., arXiv:2504.15764). Classical spins order too low, which partly hides that in the temperature.", "The remaining notes are on the crystal's structure and ground state.", "The magnetic order is undecided, since a last start reached a state below the one that is given, and no other orders were tried there.", "Relaxed from bonds that are long and short in turn from ion to ion, which the starting structure's symmetry forbids, the crystal reaches a state with opposed spins that lies 15.6 meV per Fe below the state that is given, with a gap of about 0.3 eV. That shifts atoms by up to 0.21 Å, and the gain includes any tilts or other moves that come with it. So it would distort, and the values are the undistorted crystal's.", "In its magnetic order, a distortion shifts atoms by up to 0.04 Å, which is averaged out in the structure that is given."]}, "run_times": {"this_property": ["r²SCAN single point (30 atoms, 50 k-points, spin-polarised, light settings): 71 s on 4 vCPUs (AMD EPYC).", "r²SCAN single point with exchange couplings (30 atoms, 72 k-points, spin-polarised): 7.5 min on 16 vCPUs (Intel Xeon).", "UppASD, classical Heisenberg Monte Carlo temperature scan with the model's ground state and spin waves (6 spins and 594 couplings per cell, supercells of some thousands of spins): 8.0 min on 2 vCPUs (AMD EPYC).", "Together these used 2.4 vCPU-hours."]}}